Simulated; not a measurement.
{"formula": "AgInGeSe4", "space_group": "I-4", "property": "dielectric response", "method": {"name": "r²SCAN perturbation theory for the field, and r²SCAN+rVV10 finite displacements for the vibrations, at 0 K", "program": "dft", "known_error": "In our tests against measurements, in r²SCAN, electronic permittivities over 5, in transition metals' compounds, were typically 16% too high (12 crystals), and static ones under 20 in those compounds were 13% off (10, mostly measured at room temperature)."}, "notes": ["In our tests on crystals that have gaps under 1.5 eV and no Pb or Bi, the electronic permittivity was up to 40% off.", "The indices and the reflectance, at normal incidence, hold well below the gap and above the vibrations, and the polarisability is by Clausius and Mossotti's relation. A single permittivity is a mean over directions, and the single index and the reflectance follow from the mean electronic permittivity. The principal indices are listed lowest first, and the birefringence is their spread.", "Tensors have x along a and y in the plane of a and b, and a Born tensor is that of the atom at its site's listed position, with a row for each direction of the field.", "The listed frequencies are harmonic, at Γ and transverse, with each degenerate set given once. Stability away from Γ wasn't calculated.", "The static permittivity is for a cell that keeps its shape, so it leaves out any part from a piezoelectric strain.", "The remaining notes are on the crystal's structure and ground state.", "r²SCAN+rVV10 puts Cu's and Ag's filled d levels too high, so such a compound's gap is typically 0.6 to 1.1 eV too narrow, and can close."], "caution": "Some of these results are doubtful; see the notes after them.", "structure": {"cell": {"a": 5.772, "c": 10.904}, "sites": [["Ag", "2a", 0, 0, 0], ["In", "2c", 0, 0.5, 0.25], ["Ge", "2b", 0, 0, 0.5], ["Se", "8g", 0.2012, 0.2572, 0.6324]], "relaxed_in": "r²SCAN+rVV10", "starting_structure": "a calculated one from the Materials Project"}, "values": {"static_permittivity": 10.8, "electronic_permittivity": 7.88, "ionic_permittivity": 2.91, "refractive_index": 2.81, "principal_refractive_indices": [2.804, 2.808, 2.808], "birefringence": 0.003, "reflectance_below_the_gap": 0.225, "electronic_polarisability_Å3_per_formula_unit": 30.2, "static_permittivity_tensor": [[10.3, 0, 0], [0, 10.3, 0], [0, 0, 11.7]], "electronic_permittivity_tensor": [[7.88, 0, 0], [0, 7.88, 0], [0, 0, 7.86]], "born_charges_e": [{"site": "Ag", "mean": 1.05, "tensor": [[1.16, -0.09, 0], [0.09, 1.16, 0], [0, 0, 0.83]]}, {"site": "In", "mean": 2.94, "tensor": [[2.85, -0.47, 0], [0.47, 2.85, 0], [0, 0, 3.14]]}, {"site": "Ge", "mean": 2.77, "tensor": [[2.63, 0.88, 0], [-0.88, 2.63, 0], [0, 0, 3.04]]}, {"site": "Se", "mean": -1.69, "tensor": [[-2.03, -0.29, -0.64], [-0.14, -1.29, 0.1], [-0.57, 0.25, -1.75]]}], "infrared_active_frequencies_cm-1": [46, 62, 97, 100, 140, 159, 191, 209, 264, 277], "permittivity_that_each_adds": [0.15, 0.13, 0.09, 0.49, 0.43, 0.14, 0.32, 0.56, 0.42, 0.2], "other_optical_frequencies_cm-1": [132, 172, 203], "highest_polar_longitudinal_frequency_cm-1": 289}, "ground_state": {"method": "r²SCAN+rVV10", "program": "dft", "energy_above_hull_meV_per_atom": 0, "magnetic_order": "none"}, "notes_on_the_results": {"notes": ["The least direct gap is only 1.36 eV in r²SCAN+rVV10, whose gaps are usually too narrow, so the electronic permittivity and the figures that grow with it may be too large. In our tests r²SCAN's ε∞ was 7% above measurement in GaAs, but 29% in Cu₂O, whose band edge has d states.", "Of the 2.91 that the ions add to the mean permittivity, 0.56 comes from the vibration at 209 cm⁻¹ (kinetic energy 59% Se and 41% In), 0.49 from that at 100 cm⁻¹ (47% Se and 43% In) and 0.43 from that at 140 cm⁻¹ (63% Se and 34% Ag). The lowest vibration that adds 0.1 or more is at 46 cm⁻¹ (45% Ag, 37% Se and 18% In), and adds 0.15. The polar vibrations' mean frequency, weighted by what each adds and taken over inverse squares, is 116 cm⁻¹.", "The lowest optical vibration's kinetic energy is 45% Ag, 37% Se and 18% In, and the highest one's 62% Ge and 38% Se."]}, "run_times": {"this_property": ["r²SCAN+rVV10 finite-difference Γ-point phonons with their ground state (7 atoms, 128 k-points): 49 s on 16 vCPUs (AMD EPYC).", "r²SCAN DFPT permittivity and Born charges with their ground state (7 atoms, 128 k-points, 432-point k-mesh for the density and further k-points of its own for the field's response): 40 s on 16 vCPUs (AMD EPYC).", "Together these used 24 vCPU-minutes."]}}